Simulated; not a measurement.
{"formula": "BaAg2BS4", "space_group": "I-42m", "property": "optical response and colour of a metal", "method": {"name": "r²SCAN", "program": "dft", "known_error": "In our tests on 21 metals, its reflectance near 633 nm missed the measured one by 4 percentage points in the median, but by 19 to 28 in copper, TiN and AuAl₂, and in an earlier test by 38 in VN."}, "notes": ["The spectrum is that of independent particles, without local fields or spin–orbit coupling. The free electrons' damping isn't calculated, but taken as 0.1 eV. The transitions between bands are smeared by 0.1 eV, and their lifetimes, which would smooth peaks and dips, are left out.", "A reflectance is a flat surface's at normal incidence, and the colour is that of its mirror reflection in daylight. They and ε are means over polarisations. The film is free-standing and has that mean ε, and the sunlight is AM1.5G. The sphere is far smaller than the wavelength, and a value for a range is a mean over photon energy. The dip is the lowest clear local minimum from 390 to 750 nm, and its place is only rough.", "r²SCAN puts the filled d bands of Ag too high, so any transitions from them begin too low, in a true metal by some tenths of an eV.", "The lowest plasmon is taken as the first energy at which ε₁ rises through zero with an ε₂ under 2, or under 5 if that zero is sharp. The strongest peak of energy loss can lie far higher. Over 8 eV ε₁ often grazes zero, so the plasmon can be many eV wide, and another zero could have counted. Its energy hasn't been tested against measurement."], "values": {"unscreened_plasma_energy_of_free_electrons_eV": 2.27, "least_unscreened_plasma_energy_over_polarisations_eV": 2.2, "polarisation_of_plasmon_and_onset": "none, as they are those of the mean ε", "lowest_plasmon_eV": 14.57, "interband_onset_eV": null, "reflectance_percent": {"450 nm": 17, "550 nm": 10, "633 nm": 9, "650 nm": 10}, "permittivity_at_633_nm": {"ε1": 2.7, "ε2": 1.5}, "dip_in_reflectance": {"wavelength_nm": 600, "reflectance_percent": 8}, "interband_ε2": {"0.5 eV": 17, "0.75 eV": 15, "1 eV": 5.1, "1.25 eV": 2.6, "1.5 eV": 2.5, "2 eV": 1.3, "3 eV": 0.61, "5 eV": 6.8}, "colour_CIELAB": {"L*": 39, "a*": 1, "b*": -16, "C*": 16}, "sunlight_absorbed_by_an_opaque_piece_percent": 75, "daylight_through_a_10_nm_film_percent": 91, "width_of_hyperbolic_range_eV": 0.0, "absorption_of_a_small_sphere_in_water_um2_per_um3": {"400 to 700 nm": 3.3, "700 to 1350 nm": 17}, "mean_interband_ε2_from_800_to_2500_nm": 8.0}, "structure": {"cell": {"a": 6.545, "c": 7.692}, "sites": [["Ag", "4d", 0, 0.5, 0.25], ["Ba", "2a", 0, 0, 0], ["B", "2b", 0, 0, 0.5], ["S", "8i", 0.1746, 0.1746, 0.3627]], "relaxed_in": "r²SCAN", "starting_structure": "a calculated one from the Alexandria database"}, "ground_state": {"method": "r²SCAN", "program": "dft", "energy_above_hull_meV_per_atom": 16, "magnetic_order": "none"}, "notes_on_the_results": {"notes": ["The free electrons' plasma energy is 2.27 eV (2.3 across c and 2.2 along c). The mean ε₁ first rises through zero at 1.30 eV, but with an ε₂ of 2.7 that is too damped to count as a plasmon. With such a loss a zero counts only if its width is under a fifth of its energy, and this one's width is 0.47 eV. The lowest zero that is sharp, or has little loss, is the plasmon at 14.57 eV. By axis, the lowest plasmons are: none under 8 eV (a zero at 1.32 eV is too damped) across c and 1.27 eV along c.", "Up to 8 eV, the mean ε₂ of the transitions between bands has local peaks of 18 at 0.6 eV, 7.8 at 5.1 eV and 8.1 at 6.5 eV. It is already over 1 at 0.3 eV, the lowest energy that is looked at, so no onset is given. But it falls under 1 higher up. Counting only energies below 5 eV, it stays there longest from 2.07 eV, and that stretch ends at 3.18 eV. A clear window, in which it stays under 1 just above the plasmon, is looked for only where the plasmon lies under 5 eV.", "Between 0.5 and 5 eV, a small sphere of it in water absorbs with its most prominent peak at 1.14 eV, where its cross-section for each volume is 29 μm² per μm³ and ε is −2.8 + 4.0i for the polarisation that absorbs most. The sphere's plasmon needs ε₁ near −3.5 and a small ε₂.", "From 1.27 eV to 1.32 eV, ε₁ is negative for one polarisation and positive for another. But to count as hyperbolic it has to be larger in size than ε₂ in both, and no such range is 0.05 eV wide. Within that stretch it comes nearest at 1.29 eV, where ε is −0.36 + 3.4i across c and 0.26 + 1.4i along c."]}, "run_times": {"this_property": ["r²SCAN single point with independent-particle optics (8 atoms, 7×7×7 k-mesh, 91 bands, k·p interpolation between the k-points): 60 s on 4 vCPUs (AMD EPYC)."]}}